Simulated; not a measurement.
{"formula": "KPdHCl6", "space_group": "P-1", "property": "refractive index and optical absorption", "method": {"name": "r²SCAN+rVV10 by independent particles, moved to HSE06's gap, without excitons, local fields, phonons or spin–orbit coupling", "program": "dft", "known_error": "In our tests on 54 crystals with direct gaps over 1.2 eV, it missed the refractive index measured below the gap by 3% on average, while Abbe numbers were about a quarter too high, and absorption near the edge was often only half the measured."}, "notes": ["The onsets share the error of HSE06's gap. We have no test on such crystals, and in our tests on nine compounds of Pd, Pt or Ir without moments, none an oxide, fluoride or chloride, HSE06 missed the measured gap by 0.3 eV on average, either way.", "Coordinates of k are in the reciprocal axes of the conventional cell.", "The remaining notes are on the crystal's structure and ground state.", "In our tests on compounds of Rh, Ir, Pd, Pt or Au with oxygen or a halogen, the gap in r²SCAN+rVV10 was typically 30 to 50% narrower than HSE06's, which may itself be too wide."], "caution": "The crystal's structure or ground state is in some doubt; see the notes after the results.", "values": {"refractive_index_at_long_wavelengths": 2.25, "electronic_permittivity": 5.06, "refractive_index_at_589_nm": 2.69, "refractive_index_at_589_nm_by_polarisation": {"at 19° from b": 2.41, "at 41° from c": 2.71, "at 43° from a": 2.93}, "birefringence_at_long_wavelengths": 0.275, "birefringence_at_589_nm": 0.514, "abbe_number": null, "onset_of_direct_absorption_at_1_per_μm_eV": 2.26, "onset_above_band_gap_eV": 0.11, "onset_of_direct_absorption_at_10_per_μm_eV": 2.44, "direct_absorption_at_589_nm_per_μm": 0, "efficiency_of_an_ideal_solar_cell_0.5_μm_thick_by_direct_absorption_percent": 16.4}, "structure": {"cell": {"a": 5.86, "b": 5.907, "c": 6.335, "alpha": 74.87, "beta": 75.58, "gamma": 93.33}, "sites": [["K", "1a", 0, 0, 0], ["Pd", "1h", 0.5, 0.5, 0.5], ["H", "1g", 0, 0.5, 0.5], ["Cl", "2i", 0.2596, 0.5542, 0.8316], ["Cl", "2i", 0.1654, 0.3125, 0.4488], ["Cl", "2i", 0.4353, 0.8597, 0.2797]], "relaxed_in": "r²SCAN+rVV10", "starting_structure": "a calculated one from the Alexandria database"}, "ground_state": {"method": "r²SCAN+rVV10", "program": "dft", "energy_above_hull_meV_per_atom": 50, "magnetic_order": "none"}, "notes_on_the_results": {"notes": ["Every transition is moved up by 0.94 eV, which makes the least direct gap 2.23 eV, as in HSE06. The band gap in HSE06 is 2.15 eV, and without phonons nothing is absorbed between the two.", "The transition across r²SCAN+rVV10's least direct gap, at a point near k = (0.18, −0.25, 0.16), is forbidden or nearly so: its Kane energy 2|p|²/m is under 0.01 eV. No transition at that point up to 3.0 eV higher has a mean Kane energy of 1 eV.", "Some polarisation reaches 1 per μm at 2.24 eV, and at 2.33 eV all of them do, a spread of 0.09 eV. The first polarisation lies at 35° from c and the last at 25° from b, 78° apart.", "Up to 9 eV, the mean ε₂, smoothed by 0.1 eV, has peaks of 7.0 at 3.1 eV and 5.4 at 5.5 eV.", "The mean index rises by 0.7169 from 656 to 486 nm, for an Abbe number of 2.4, which doesn't count, since the crystal absorbs at or near those wavelengths.", "Sunlight (AM1.5G) offers 11.5 mA/cm² above the band gap of 2.15 eV, of which a film 500 nm thick on a mirror, with no reflection at its front, absorbs 9.6 by direct transitions. With only the radiative loss of a perfect absorber with that gap, a film's efficiency would be 16.4%.", "The remaining notes are on the crystal's structure and ground state.", "The crystal's relaxation moved far from the starting structure."]}, "run_times": {"this_property": ["HSE06 single point with band energies (9 atoms, 100 k-points, bands at 7 k-points): 25 s on 16 vCPUs (Intel Xeon).", "r²SCAN+rVV10 single point with independent-particle optics (9 atoms, 96 k-points, 48-point k-mesh for the optics, 79 bands, k·p interpolation between the k-points): 42 s on 4 vCPUs (Intel Xeon).", "r²SCAN+rVV10 single point with independent-particle optics (9 atoms, 96 k-points, 1 k-point for the optics, 19 empty bands): 30 s on 4 vCPUs (Intel Xeon).", "Together these used 11 vCPU-minutes."]}}